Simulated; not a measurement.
{"formula": "Rb2Zn3PtF12", "space_group": "R-3m", "property": "orbital make-up of the electronic states", "method": {"name": "r²SCAN, with Löwdin's projections of the states", "program": "our DFT code", "known_error": "In our tests on 61 crystals, our DFT code and VASP agreed within 0.05 eV on a centre and 1 point on a share nine times in ten, but another choice of orbitals often changes a share by 10 to 60% of itself, and typically moves a centre by 0.1 eV, or by 0.3 for an early metal's d and 0.7 for a metal's p."}, "notes": ["Our DFT code projects the states on free atoms' orbitals, made orthogonal by Löwdin's method, and our own script averages over energy, so counts and shares are approximate.", "A shell's centre is the mean energy of the middle 80% of its filled states, over all its element's atoms, and its marks are the means around their 10% and 90% points. Its count includes its share of the bonds, so a formally empty shell has one too.", "What a shell has below the lowest energy that is counted, as in the 2s bands of N, O and F, is left out, so its count can be short.", "In our tests against measurement (in arXiv:1505.05245 and arXiv:2007.11150), r²SCAN put the d states of Zn and Cd 1.6 to 3.2 eV too high.", "Energies are from the valence-band top, and states are counted down to −12 eV, or −17 for Rb 4p and Zn 3d. A shell may have gaps between its marks, so its centre is a mean and needn't be a level. Weight in a distant band can pull a mark far out, and the centre too.", "The shares of the highest filled and the lowest empty state are means over any states that are degenerate with them. Those within 0.3 eV can differ, since a flatter band nearby can outweigh that state.", "The rest of the states lies in shells that aren't named, such as most elements' outer s, or in no orbital, as between the atoms. Most metals' empty p shells aren't projected on, so their neighbours' counts and shares take in part of that weight.", "These states are calculated without spin–orbit coupling, which would split Pt 5d and Rb 4p.", "The remaining notes are on the crystal's structure and ground state.", "In our tests on compounds of Rh, Ir, Pd, Pt or Au with oxygen or a halogen, the gap in r²SCAN was typically 30 to 50% narrower than HSE06's, which may itself be too wide."], "values": {"filled_shells": {"Rb 4p": {"electrons_per_atom": 6.0, "centre_eV": -9.18, "lower_mark_eV": -9.3, "upper_mark_eV": -9.1}, "Zn 3d": {"electrons_per_atom": 9.9, "centre_eV": -3.63, "lower_mark_eV": -5.3, "upper_mark_eV": -1.6}, "Pt 5d": {"electrons_per_atom": 7.4, "centre_eV": -4.06, "lower_mark_eV": -7.5, "upper_mark_eV": -1.1}, "F 2p": {"electrons_per_atom": 5.7, "centre_eV": -3.74, "lower_mark_eV": -6.3, "upper_mark_eV": -1.6}}, "shares_within_0.3_eV_of_the_valence_band_top_percent": {"F 2p": 59, "Zn 3d": 40, "the rest": 1}, "shares_within_0.3_eV_of_the_conduction_band_bottom_percent": {"Pt 5d": 55, "F 2p": 39, "Zn 3d": 1, "the rest": 6}, "shares_of_the_highest_filled_state_percent": {"F 2p": 60, "Zn 3d": 40}, "shares_of_the_lowest_empty_state_percent": {"Pt 5d": 55, "F 2p": 37, "the rest": 7}}, "structure": {"cell": {"a": 7.254, "c": 18.801}, "sites": [["Rb", "6c", 0, 0, 0.3988], ["Zn", "9d", 0.5, 0, 0.5], ["Pt", "3a", 0, 0, 0], ["F", "18h", 0.1311, 0.8689, 0.945], ["F", "18h", 0.1329, 0.8671, 0.1889]], "relaxed_in": "r²SCAN", "starting_structure": "a calculated one from the Alexandria database"}, "ground_state": {"method": "r²SCAN", "program": "our DFT code", "energy_above_hull_meV_per_atom": 55, "magnetic_order": "none"}, "notes_on_the_results": {"notes": ["The highest energy at which Rb 4p holds most of the states is −9.03 eV, and the next band begins 1.35 eV above that."]}, "run_times": {"this_property": ["Our DFT code, r²SCAN single point with density of states (18 atoms, 5×5×5 k-mesh, 10×10×10 k-mesh for the density of states): 25 s on 16 vCPUs (Intel Xeon)."]}}